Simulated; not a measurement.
{"formula": "La2Pt4GeSb3", "space_group": "P-4m2", "property": "Bader charges", "method": {"name": "r²SCAN, with Bader's analysis of the density", "program": "our DFT code", "known_error": "In our tests on over 100 crystals, our DFT code's and VASP's mean charges of an element differed by 0.01 e in the median, and by about 0.3 e at most, in perchlorates, where our DFT code's match a calculation with all the electrons."}, "notes": ["Sites are numbered by element in the order of the structure's list, and are given only where an element's atoms differ by 0.05 e or more.", "A Bader charge is not an oxidation state: in a salt it's usually smaller, and in an alloy it also counts how the atoms share the space.", "Our own script averages the atoms' charges, and gives any maximum of the density on a bond between two like atoms of a non-metal or metalloid to those atoms.", "Electrons between the atoms, as in an electride, count as an atom's unless the density has a maximum there.", "The values leave out spin–orbit coupling."], "values": {"mean_charges_e": {"La": 1.64, "Pt": -1.11, "Ge": 0.21, "Sb": 0.32}, "charges_of_unlike_sites_e": {"Pt1": -0.98, "Pt2": -0.98, "Pt3": -1.25, "Sb1": 0.38, "Sb2": 0.29}, "mean_basin_volumes_Å3": {"La": 22.5, "Pt": 23.8, "Ge": 17.4, "Sb": 21.0}}, "structure": {"cell": {"a": 4.614, "c": 10.378}, "sites": [["La", "2g", 0, 0.5, 0.2484], ["Pt", "1a", 0, 0, 0], ["Pt", "1b", 0.5, 0.5, 0], ["Pt", "2g", 0, 0.5, 0.6169], ["Ge", "1c", 0.5, 0.5, 0.5], ["Sb", "1d", 0, 0, 0.5], ["Sb", "2g", 0, 0.5, 0.8685]], "relaxed_in": "r²SCAN", "starting_structure": "a calculated one from the Alexandria database"}, "ground_state": {"method": "r²SCAN", "program": "our DFT code", "energy_above_hull_meV_per_atom": 30, "magnetic_order": "none"}, "run_times": {"this_property": ["Our DFT code, r²SCAN single point with Bader charges (10 atoms, 384 k-points): 48 s on 4 vCPUs (AMD EPYC)."]}}